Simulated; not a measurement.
{"formula": "PbSe", "space_group": "Fm-3m", "property": "a dopant's or impurity's charge states, levels and formation energy", "of": {"defect": "H on Se's site"}, "series": ["Guests on Se's site in PbSe (Fm-3m)", "H on Se's site in different crystals"], "results": {"r²SCAN+rVV10": {"method": {"name": "r²SCAN+rVV10 supercell at one k-point, searched from several starting structures in PBEsol, corrected for its size, and set against HSE06's band edges, with the energies of the states that are stable or nearly so from a larger supercell of 128 atoms at four k-points", "program": "VASP 6.6.1 for the supercells and the alignment of the band edges, and our DFT code for the host's permittivities, gap in HSE06 and competing phases, with our own scripts for the search, the relaxations and the size correction", "known_error": "As it's run here, 16 levels of single donors were 0.12 eV from measured ones on average, or 39% of their mean depth. It gave no value for 4 more, which may be the harder ones. For impurities of all sorts it missed our pass mark in Ge, since it lacked over a fifth of the levels and it often mistook the change from one guest to another: 29 levels were 24% of the gap off on average, and mostly too high. The tests of the method as it's run here weren't blind: the calculation, and our rules for which values count, were refined after results on those cases had been seen, though nothing was fitted to them. With earlier builds and no larger supercell, a blind test missed our pass mark on 20 donors, whose depths were 0.15 eV from measured ones on average (75% of the mean depth). Formation energies were checked only for 8 interstitial 3d metals in Si, and were 0.43 eV (16%) from measured ones on average, and mostly too low.", "formation_energies": "They are VASP's, all raised by 0.02 eV, which is our DFT code's difference from it on single points at a charge of +1, each with its own elements. That is because VASP's PAW files here are lighter."}, "values": {"host_band_gap_in_HSE06_eV": 0.72, "stable_charges": [1, 0], "further_charges_may_be_stable": true, "transition_levels": [{"charges": "+1/0", "rests_on": "a hydrogen-like model with r²SCAN's band mass", "above_valence_band_eV": 0.72, "below_conduction_band_eV": 0.0, "kind": "shallow donor"}], "formation_energy_with_fermi_level_at_valence_band_top_eV": {"+1": 1.46, "0": 2.18}, "formation_energy_with_fermi_level_in_mid_gap_eV": 1.82, "growth_for_these_energies": {"favours_the_defect": "most", "chemical_potentials_from_elements_at_0_K_eV": {"H": -0.71, "Se": -1.33}, "in_equilibrium_with": ["H₂ gas at 1000 K and 1 bar", "elemental Pb"]}}, "bader_charges": {"method": "Bader's partition of r²SCAN+rVV10's density in our DFT code, on VASP's structures and spins, in units of e. They are usually much smaller than formal charges.", "by_the_cell's_charge": {"+1": {"guest": -0.44, "atom_that_it_replaces": -0.96, "nearest_neighbours": [{"element": "Pb", "count": 2, "mean_charge": 0.93, "in_the_perfect_crystal": 0.96}]}}}, "second_code": {"method": "Our DFT code repeated the stable states in r²SCAN+rVV10 as single points on VASP's structures and spins, with its own PAW files and its own energies of the elements. It then searched each for a lower electronic state, with the spin free and the atoms held. The structures, the band edges, any change in a larger supercell and any hydrogen-like estimate are taken from the first calculation, so those aren't checked.", "formation_energy_from_the_elements_in_mid_gap": {"VASP_eV": 2.43, "dft_eV": 2.45, "difference_as_percent": 0.7}, "search_by_charge": {"+1": "It found no state more than 0.05 eV lower."}}}, "HSE06": {"method": {"name": "HSE06 supercell at one k-point, with the atoms relaxed from where r²SCAN+rVV10 left them after a search in PBEsol, and corrected for its size, with r²SCAN+rVV10's changes of energy in a larger supercell of 128 atoms at four k-points", "program": "Our DFT code, after the semilocal runs in VASP 6.6.1, with our own scripts for the search, the relaxations and the size correction", "known_error": "As it's run here, 19 levels of single donors were 0.10 eV from measured ones on average, or 32% of their mean depth. It gave no value for 1 more, which may be the harder ones. For impurities of all sorts it missed our pass mark in Ge, since it lacked over a fifth of the levels and it often mistook the change from one guest to another: 30 levels were 24% of the gap off on average, and mostly too high. The tests of the method as it's run here weren't blind: the calculation, and our rules for which values count, were refined after results on those cases had been seen, though nothing was fitted to them. With an earlier build of VASP, no larger supercell and the atoms held, a blind test missed our pass mark on 20 donors, whose depths were 0.13 eV from measured ones on average (59% of the mean depth)."}, "values": {"host_band_gap_eV": 0.72, "stable_charges": [1, 0], "further_charges_may_be_stable": true, "transition_levels": [{"charges": "+1/0", "rests_on": "a hydrogen-like model with r²SCAN's band mass", "above_valence_band_eV": 0.72, "below_conduction_band_eV": 0.0, "kind": "shallow donor"}]}}, "DD-RSH-CAM": {"method": {"name": "DD-RSH-CAM supercell at one k-point, with the atoms relaxed from where r²SCAN+rVV10 left them after a search in PBEsol, and corrected for its size, with r²SCAN+rVV10's changes of energy in a larger supercell of 128 atoms at four k-points", "program": "Our DFT code, after the semilocal runs in VASP 6.6.1, with our own scripts for the search, the relaxations and the size correction", "known_error": "As it's run here, 20 levels of single donors were 0.15 eV from measured ones on average, or 50% of their mean depth, and mostly too deep. For impurities of all sorts it missed our pass mark in Ge, since it lacked over a fifth of the levels and it often mistook the change from one guest to another: 30 levels were 23% of the gap off on average, and mostly too high. The tests of the method as it's run here weren't blind: the calculation, and our rules for which values count, were refined after results on those cases had been seen, though nothing was fitted to them. With an earlier build of VASP, no larger supercell and the atoms held, a blind test missed our pass mark on 17 donors, whose depths were 0.19 eV from measured ones on average (79% of the mean depth)."}, "values": {"host_band_gap_eV": 0.54, "stable_charges": [1, 0], "further_charges_may_be_stable": true, "transition_levels": [{"charges": "+1/0", "rests_on": "a hydrogen-like model with r²SCAN's band mass", "above_valence_band_eV": 0.54, "below_conduction_band_eV": 0.0, "kind": "shallow donor"}]}}}, "agreement": "The functionals r²SCAN+rVV10, HSE06 and DD-RSH-CAM agree that this defect can turn positive (a donor level), and that it is stable at a charge of +1 and 0. A level counts here however deep it is, and needn't dope the crystal. Further charges may be stable in each. The one level that can be compared is (+1/0): r²SCAN+rVV10, HSE06 and DD-RSH-CAM make it shallow by the same hydrogen-like model, and differ by under 1% of the gap. These results aren't independent: the hybrids start from r²SCAN+rVV10's structures and spins, or from each other's, and try no other charge, and r²SCAN+rVV10 takes HSE06's band edges.", "formation_energy_from_the_elements_in_mid_gap": {"about": "The guest comes from its element at 0 K, and any atom that it replaces returns to its own, so no compound limits their chemical potentials. The Fermi level is in the middle of HSE06's gap, and each method has its own lowest charge there. The elements have r²SCAN's structures and magnetic orders in each method, but for weak moments and moves worth under 0.05 eV, and any change that r²SCAN found in a larger supercell is added in each. Unless it's noted otherwise, the r²SCAN and rev-vdW-DF2 values are VASP's, shifted by our DFT code's difference from it on single points in r²SCAN. The HSE06 value comes from the same code and supercells as its levels, with no dispersion forces. The rev-vdW-DF2 value comes from single points in VASP on r²SCAN's structures and spins, at each charge within 0.5 eV of the lowest in r²SCAN. HSE06's and rev-vdW-DF2's formation energies haven't been checked against measurements.", "r²SCAN+rVV10": {"program": "VASP, shifted towards our DFT code", "charge": 1, "energy_eV": 2.45}, "HSE06": {"program": "our DFT code", "charge": 1, "energy_eV": 2.2, "by_charge_with_fermi_level_at_valence_band_top_eV": {"+1": 1.84}}, "rev-vdW-DF2": {"program": "VASP, shifted towards our DFT code", "charge": 1, "energy_eV": 2.32}, "agreement": {"on_the_sign": "they agree", "spread_eV": 0.25, "spread_as_percent_of_the_mean_size": 11}}, "explaining_quantities": {"about": "These are for the first supercell, and the charges that came out stable, except those whose energy is only an estimate. Each functional relaxes from the last one's structure, and stops once it's predicted to gain under 8 meV more (16 in r²SCAN, after its first step), so distances may be a few hundredths of an Å off its own minimum, or still the last one's. One k-point can split bonds that should be equal, by as much as 6% for a soft centre in a narrow gap, and so a splitting of that size doesn't show a real distortion. A guest's move off its site may be false too. Orbitals are Kohn–Sham ones at the supercell's one k-point, which misses the band edges, and count from that functional's own valence-band top with no correction for the cell's charge, so they aren't transition levels. The nearest atoms needn't all be bonded.", "host_band_edges_on_r²SCAN+rVV10's_structure_with_the_mean_potentials_aligned": {"r²SCAN+rVV10": {"valence_band_top_eV": 0.0, "conduction_band_bottom_eV": 0.57}, "HSE06": {"valence_band_top_eV": -0.12, "conduction_band_bottom_eV": 0.6}}, "host_static_permittivity_in_r²SCAN_principal_values": [215.4, 215.4, 215.4], "r²SCAN+rVV10": {"moments_and_shares": "within VASP's atomic spheres", "nearest_atoms_of_the_replaced_atom_Å": {"Pb": [3.07, 3.07, 3.07, 3.07, 3.07, 3.07]}, "by_charge": {"+1": {"nearest_atoms_Å": {"Pb": [2.23, 2.23, 3.22, 3.42], "Se": [3.33, 3.83]}, "guest_off_its_site_Å": 1.04, "largest_move_of_a_host_atom_Å": 0.25, "the_cell's_moment_μB": 0, "highest_filled_orbital": {"eV": -0.39, "percent_on_the_guest": 0}, "lowest_empty_orbital": {"eV": 0.89, "percent_on_the_guest": 1}}}}, "HSE06": {"moments_and_shares": "Hirshfeld's and Voronoi's, in our DFT code", "nearest_atoms_of_the_replaced_atom_Å": {"Pb": [3.07, 3.07, 3.07, 3.07, 3.07, 3.07]}, "by_charge": {"+1": {"nearest_atoms_Å": {"Pb": [2.24, 2.24, 3.28, 3.43], "Se": [3.33, 3.84]}, "guest_off_its_site_Å": 1.03, "largest_move_of_a_host_atom_Å": 0.25, "the_cell's_moment_μB": 0, "highest_filled_orbital": {"eV": -0.45, "percent_on_the_guest": 0}, "lowest_empty_orbital": {"eV": 1.09, "percent_on_the_guest": 1}}}}, "DD-RSH-CAM": {"moments_and_shares": "Hirshfeld's and Voronoi's, in our DFT code", "nearest_atoms_of_the_replaced_atom_Å": {"Pb": [3.07, 3.07, 3.07, 3.07, 3.07, 3.07]}, "by_charge": {"+1": {"nearest_atoms_Å": {"Pb": [2.26, 2.26, 3.27, 3.41], "Se": [3.35, 3.84]}, "guest_off_its_site_Å": 1.02, "largest_move_of_a_host_atom_Å": 0.23, "the_cell's_moment_μB": 0, "highest_filled_orbital": {"eV": -0.47, "percent_on_the_guest": 0}, "lowest_empty_orbital": {"eV": 0.91, "percent_on_the_guest": 1}}}}}, "structure": {"host": {"relaxed_in": "r²SCAN+rVV10", "relaxed_by": "our DFT code", "cell": {"a": 6.141}, "sites": [["Pb", "4a", 0, 0, 0], ["Se", "4b", 0.5, 0.5, 0.5]], "starting_structure": "a measured one from the Crystallography Open Database"}, "defect_in_r²SCAN+rVV10": {"supercell_vectors_Å": [[9.211, 0.0, -9.211], [0.0, 9.211, -9.211], [9.211, 9.211, 0.0]], "the_16_nearest_atoms_from_the_guest_by_charge_Å": {"+1": [["Pb", -0.57, 0.06, 2.15], ["Pb", 2.16, 0.06, -0.57], ["Pb", -0.69, -3.07, -0.68], ["Se", 2.35, 0.06, 2.36], ["Pb", -0.69, 3.27, -0.69], ["Se", 2.26, -3.0, -0.73], ["Se", -0.74, -3.0, 2.27], ["Se", 2.25, 3.13, -0.73], ["Se", -0.74, 3.13, 2.26], ["Pb", -0.73, 0.08, -3.89], ["Pb", -3.9, 0.08, -0.73], ["Se", 2.26, 0.06, -3.78], ["Se", -3.79, 0.06, 2.27], ["Pb", 2.43, -3.03, 2.43], ["Pb", 2.43, 3.18, 2.43], ["Se", -0.79, -3.02, -3.84]]}}}, "notes": {"on all the methods": ["Charges from +1 to −1 were calculated, in a supercell of 54 atoms whose images lie 13.0 Å apart. There, at one mean-value k-point, away from Γ, VASP relaxed 23 defect structures with PBEsol, and then, with r²SCAN+rVV10, the best at each charge that the defect held. A relaxation stops, often at its first step in the second functional, once it is predicted to gain under 4 meV more in the first or 8 meV in the second (16 after its first step), and that gain is counted. One that runs out of steps may have up to 50 meV left. The size correction (after Kumagai and Oba) uses a static permittivity of over 200. Of the structures in PBEsol, 12 began from random distortions, at a charge of +1. Where PBEsol left other forms near the best there, the lowest few were relaxed in r²SCAN+rVV10 too. That stage found no clearly lower state that is counted. Since the first supercell's size can decide between close structures, three more of them, at a charge of +1, were relaxed in r²SCAN+rVV10 in a larger one too. No clearly lower state came of that.", "At a charge of −1 the extra electrons spread widely from each of the search's usual starting structures that settled in PBEsol, whose conduction band lies too low. So three distorted starting structures were relaxed again at a k-point where that band lies 0.86 eV higher. None gave a settled structure with those electrons localised in the gap. A DX centre isn't ruled out.", "Only the nearest neighbours are listed, so longer bonds may be left out.", "Every value leaves out spin–orbit coupling, which in r²SCAN+rVV10 narrows the host's gap by 0.54 eV (95%).", "The host was relaxed with its symmetry kept. On a coarser k-mesh that both codes took, VASP's gap with the supercell's PAW files differs from our DFT code's in HSE06 by +0.020 eV (+2.7%), and in DD-RSH-CAM by +0.061 eV (+11.4%). The conduction-band bottom is set by our DFT code's gap, so depths below it from VASP's cells would change by as much against VASP's own.", "DD-RSH-CAM's share of exact exchange comes from the electronic permittivity in r²SCAN, and wasn't made self-consistent. Fitted to the screening in the random-phase approximation on r²SCAN's bands, its inverse range is 1.19 Å⁻¹.", "Spin–orbit coupling closes the host's gap in r²SCAN, or nearly does, and may invert its bands, so that gap's change may understate how far the edges move.", "The search can still miss a lower structure. In 91 settled defects of a random sample, twelve further random starting structures at each charge that they held lowered the least energy at some Fermi level by over 0.1 eV in 11, in r²SCAN's first supercell. The median of those falls was 0.4 eV (17% of the gap), and the largest 1.9 eV. Counting unstable charges too, 27 of 424 states fell by over 0.1 eV. This record's values include no such further random structures.", "To scale any error here, 0.1 eV is 14% of this crystal's gap in HSE06. The tests and other runs of ours that the methods' notes cite mostly used earlier builds of the programs."], "on r²SCAN+rVV10": ["Aligned by the mean electrostatic potential, HSE06's valence-band top lies 0.12 eV below r²SCAN+rVV10's, and its conduction-band bottom 0.03 eV above r²SCAN+rVV10's, whose gap is 0.57 eV with the supercell's settings. Unless it is said below, a deep level stays put while those edges move, so its depth changes by that edge's shift.", "With r²SCAN+rVV10, VASP also relaxed the states that are stable or nearly so in a larger supercell, of 128 atoms whose images lie 17.4 Å apart, and corrected them likewise. That changed their energies by +0.14 eV at +1. In that cell they and the perfect crystal were last relaxed with four k-points in place of one, which by itself changed their energies by up to 0.01 eV. The results include those changes, while the structures are the first cell's. Any other charge takes the change of the nearest one that was repeated. Counting from the valence-band top, the first cell alone gave (+1/0) shallow, under 0.01 eV from the conduction-band bottom by a hydrogen-like model. A still larger cell might move the formation energy by up to as much again, either way.", "The level (+1/0) is shallow: no deeper state of its electron was found by a search that began in PBEsol, and a hydrogen-like model with a calculated band mass of 0.17 free-electron masses binds it by under 0.01 eV.", "At a charge of +1, it has 3 Pb at 2.23 to 3.22 Å, where Se had 6 Pb at 3.07 Å (of which 3 Pb are now 3.42 to 3.97 Å away), and lies 1.0 Å off the site.", "H₂ is taken as no richer than at 1000 K and 1 bar, and all else is at 0 K.", "The chemical potentials rest on energies at 0 K in r²SCAN+rVV10, by our DFT code, of the elements, the host and any competing phases, each relaxed within its symmetry and searched for lower magnetic states in small cells. Those phases were picked from lists of known and predicted crystals by earlier calculations and learned potentials' estimates, so one may have been missed. Unmeasured cells that seem to be only the host with a little of the guest weren't counted."], "on HSE06": ["Our DFT code then relaxed the perfect cell and two of the defect's structures in HSE06, on the same lattice but without dispersion forces. The perfect cell's atoms hardly moved. The valence-band top is the perfect cell's highest level, moved by HSE06's step from its k-point to the true top, and the gap of 0.7 eV is HSE06's by our DFT code.", "At each structure's end our DFT code searched for a lower electronic state, with the net spin free. The atoms were held in that search, so it can miss a state that is lower only once they have moved. For the states that count it found none more than 0.03 eV lower.", "With r²SCAN+rVV10, VASP also relaxed the states that are stable or nearly so in a larger supercell, of 128 atoms whose images lie 17.4 Å apart, and corrected them likewise. That changed their energies by +0.14 eV at +1. In that cell they and the perfect crystal were last relaxed with four k-points in place of one, which by itself changed their energies by up to 0.01 eV. HSE06 wasn't run in that cell, and its energies at those charges are given the same changes. Any other charge takes the change of the nearest one that was repeated.", "As the Fermi level rises through the gap, the defect's charge goes from +1 to 0. (+1/0) is shallow: no deeper state of its electron was found, and a hydrogen-like model with a calculated band mass of 0.17 free-electron masses binds it by under 0.01 eV. No negative state was found to be stable in the gap.", "Counting from the valence-band top, the study from r²SCAN+rVV10's energies, in the same gap, has (+1/0) shallow, under 0.01 eV from the conduction-band bottom by a hydrogen-like model.", "At a charge of +1, it has 2 Pb at 2.24 Å, where Se had 6 Pb at 3.07 Å (of which 4 Pb are now 3.28 to 4.00 Å away), and lies 1.0 Å off the site.", "In HSE06 some of the charge is in a band at a charge of 0, so that state is left out.", "The defect's own relaxation in HSE06 gained 0.03 eV at +1.", "These further numbers aren't settled. A state at a charge of 0 isn't counted, since some of the charge is in a band. If it is counted, then by HSE06's own states, at +1 and 0, (+1/0) lies 0.24 eV inside the conduction band. The energy of so spread an electron depends on the cell. At its one k-point, the perfect crystal's lowest empty level lies 0.36 eV above the conduction-band bottom, and the electron gains up to 0.08 eV by exchange with itself.", "A shallow level's depth isn't the hybrid's own, since the model takes the mass and permittivity that the study in r²SCAN used."], "on DD-RSH-CAM": ["Our DFT code then relaxed the perfect cell and two of the defect's structures in DD-RSH-CAM, on the same lattice but without dispersion forces. The perfect cell's atoms hardly moved. The valence-band top is the perfect cell's highest level, moved by DD-RSH-CAM's step from its k-point to the true top, and the gap of 0.5 eV is DD-RSH-CAM's by our DFT code. DD-RSH-CAM's share of exact exchange falls from 100% at short range to 6% at long range, which is the inverse of the crystal's electronic permittivity, and is half way between at 0.4 Å.", "At each structure's end our DFT code searched for a lower electronic state, with the net spin free. The atoms were held in that search, so it can miss a state that is lower only once they have moved. For the states that count it found none more than 0.03 eV lower.", "With r²SCAN+rVV10, VASP also relaxed the states that are stable or nearly so in a larger supercell, of 128 atoms whose images lie 17.4 Å apart, and corrected them likewise. That changed their energies by +0.14 eV at +1. In that cell they and the perfect crystal were last relaxed with four k-points in place of one, which by itself changed their energies by up to 0.01 eV. DD-RSH-CAM wasn't run in that cell, and its energies at those charges are given the same changes. Any other charge takes the change of the nearest one that was repeated.", "As the Fermi level rises through the gap, the defect's charge goes from +1 to 0. (+1/0) is shallow: no deeper state of its electron was found, and a hydrogen-like model with a calculated band mass of 0.17 free-electron masses binds it by under 0.01 eV. No negative state was found to be stable in the gap.", "Counting from the valence-band top, the study from r²SCAN+rVV10's energies, in HSE06's gap of 0.7 eV, has (+1/0) shallow, under 0.01 eV from the conduction-band bottom by a hydrogen-like model.", "At a charge of +1, it has 3 Pb at 2.26 to 3.27 Å, where Se had 6 Pb at 3.07 Å (of which 3 Pb are now 3.41 to 3.97 Å away), and lies 1.0 Å off the site.", "In DD-RSH-CAM some of the charge is in a band at a charge of 0, so that state is left out.", "The defect's own relaxation in DD-RSH-CAM gained 0.02 eV at +1.", "These further numbers aren't settled. A state at a charge of 0 isn't counted, since some of the charge is in a band. If it is counted, then by DD-RSH-CAM's own states, at +1 and 0, (+1/0) lies 0.23 eV inside the conduction band. The energy of so spread an electron depends on the cell. At its one k-point, the perfect crystal's lowest empty level lies 0.36 eV above the conduction-band bottom, and the electron gains up to 0.10 eV by exchange with itself.", "A shallow level's depth isn't the hybrid's own, since the model takes the mass and permittivity that the study in r²SCAN used."]}, "run_times": ["HSE06 single point, with a search for lower states, in our DFT code (54 atoms): 1,071 s on 8 vCPUs (Intel Xeon).", "HSE06 relaxation, with a search for lower states, in our DFT code, 3 runs (54 atoms): 498 to 1,463 s each on 8 vCPUs (Intel Xeon).", "HSE06 band edges of the host in our DFT code (2 atoms): 19 s on 16 vCPUs (Intel Xeon).", "DD-RSH-CAM single point, with a search for lower states, in our DFT code (54 atoms): 1,239 s on 8 vCPUs (Intel Xeon).", "DD-RSH-CAM relaxation, with a search for lower states, in our DFT code, 3 runs (54 atoms): 344 to 2,276 s each on 8 vCPUs (AMD EPYC, Intel Xeon).", "DD-RSH-CAM band edges of the host in our DFT code (2 atoms): 31 s on 16 vCPUs (Intel Xeon).", "HSE06 single point of a reference in our DFT code, 2 runs (2 to 3 atoms): 5 to 26 s each on 8 vCPUs (AMD EPYC).", "r²SCAN+rVV10 single point, with a search for lower states, in our DFT code, 2 runs (54 atoms): 74 to 147 s each on 8 vCPUs (Intel Xeon).", "r²SCAN+rVV10 single point of a reference in our DFT code, 2 runs (2 to 3 atoms): 4 to 6 s each on 8 vCPUs (AMD EPYC, Intel Xeon)."]}